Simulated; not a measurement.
{"formula": "Tl2Ti(IO3)6", "space_group": "R-3", "property": "large polarons", "method": {"name": "r²SCAN, by Fröhlich's model and Feynman's solution of it, from the band masses, the Born charges and the vibrations at Γ", "program": "dft", "known_error": "In our tests on six simple semiconductors and halides, the electrons' coupling lay within 20% of the value that follows from measurements in five (listed by Devreese, arXiv:cond-mat/0004497) and was half of it in CuCl (whose measured phonon we took from memory), and holes, edges of d or f bands and compounds of Pb, Bi or Po weren't tested."}, "notes": ["Spin–orbit coupling is left out. Where an edge is made of the levels of Tl or I, other than s levels, it can change that carrier's mass severalfold, and the other values change with the mass.", "Masses are in electron masses, at the polar phonons' energy from each band edge, and α is the Fröhlich coupling. The model leaves out short-range forces, which can trap a carrier whatever its α.", "Here k is in the reciprocal vectors of the cell that is given.", "The remaining notes are on the crystal's structure and ground state.", "The gap in r²SCAN is typically 20 to 30% too narrow, by our tests."], "caution": "Some of these results are doubtful; see the notes after them.", "structure": {"cell": {"a": 11.468, "c": 11.441}, "sites": [["Tl", "6c", 0, 0, 0.3317], ["Ti", "3a", 0, 0, 0], ["I", "18f", 0.019, 0.4035, 0.7765], ["O", "18f", 0.0449, 0.5728, 0.361], ["O", "18f", 0.0571, 0.1542, 0.104], ["O", "18f", 0.0626, 0.5402, 0.1221]], "relaxed_in": "r²SCAN", "starting_structure": "a measured one from the Crystallography Open Database"}, "values": {"electron_frohlich_coupling": 6.31, "electron_polaron_binding_meV": null, "electron_polaron_mass_m_e": null, "hole_frohlich_coupling": null, "hole_polaron_binding_meV": null, "hole_polaron_mass_m_e": null, "mean_longitudinal_polar_phonon_meV": 42}, "ground_state": {"method": "r²SCAN", "program": "dft", "energy_above_hull_meV_per_atom": 0, "magnetic_order": "none"}, "notes_on_the_results": {"notes": ["ε∞ is 4.52 and ε₀ is 20.9, and 1/ε∞ − 1/ε₀, as a mean over directions, is 0.173. The longitudinal polar modes that screen most lie between 11 and 100 meV. One mean stands for them only roughly.", "Electrons, at the zone-boundary point k = (0.5, 0.5, 0): the conductivity mass is 3.9, and α uses ⟨√m⟩² = 3.3. Summed over the polar modes, α is 6.31, and with a mean phonon of 42 meV the length √(ħ/2mω) is 5.2 Å. The polaron is bound by 298 meV, and its mass is 38. By direction and band, the masses run from about 2.1 to 8.4 or more, so one mass stands for them only roughly. The polaron's binding and mass count as no value, since so strongly coupled a carrier may well trap itself and hop, which a large polaron's model doesn't describe.", "Holes, at the zone-boundary point k = (0.5, 0.5, 0): the conductivity mass is 3.0, and α uses ⟨√m⟩² = 3.0. Summed over the polar modes, α is 5.85, and with a mean phonon of 43 meV the length √(ħ/2mω) is 5.4 Å. The polaron is bound by 282 meV, and its mass is 64. With the band's anisotropy, the coupling adds to the polaron's mass, to first order, as α = 8.34 would in a round band. By direction and band, the masses run from about 1.4 to 46 or more, so one mass stands for them only roughly. The polaron's binding and mass are unsure, since so strongly coupled a carrier may well trap itself and hop, which a large polaron's model doesn't describe. None of these numbers for the holes counts as a value, since in some directions their band turns back short of the energy at which its mass is fitted, so that the fitted masses jump from one direction to the next, and since in r²SCAN another valley at a point near k = (0, 0, 1), or a flat stretch of the band, lies within 0.05 eV of their edge, and the model leaves that out.", "Each band within 0.12 eV of an edge is calculated out to 0.4 Å⁻¹ from it, and interpolated smoothly between the calculated directions. The conductivity mass is from the carriers' mean squared speed in those bands, by Boltzmann's weights. Their kT is set to two fifths of the phonons' energy, so that a parabolic band's current would be carried at that energy.", "For the coupling and the range of masses, a band is taken as a parabola in each direction, which understates α and the polaron's mass where it flattens further out. Where it doesn't reach the phonons' energy, the parabola is fitted where it comes nearest to that, and is rough. In the coupling, a split-off band counts by its Boltzmann factor at 300 K, or is left out if it's over 0.04 eV away and flat in some direction. A polaron's mass is the conductivity mass times the factor that Feynman's whole solution gives for the ellipsoid that best fits its band."]}, "run_times": {"this_property": ["r²SCAN DFPT Γ-point phonons, permittivity and Born charges with their ground state (27 atoms, 54 k-points, further k-points of its own for the field's response): 2.7 min on 16 vCPUs (Intel Xeon).", "r²SCAN single point with band energies (27 atoms, 3×3×3 k-mesh, bands at 189 k-points): 60 s on 16 vCPUs (Intel Xeon).", "r²SCAN single point with band energies, 3 runs (27 atoms, 3×3×3 k-mesh): from 18 s (bands at 3 k-points) to 29 s (bands at 10 k-points) on 4 vCPUs (Intel Xeon), summing to 69 s.", "Together these used 64 vCPU-minutes."]}}